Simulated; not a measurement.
{"formula": "Ni2GaTe3", "space_group": "P-3m1", "property": "Bader charges", "method": {"name": "r²SCAN+rVV10, with Bader's analysis of the density", "program": "our DFT code", "known_error": "In our tests on over 100 crystals, our DFT code's and VASP's mean charges of an element differed by 0.01 e in the median, and by about 0.3 e at most, in perchlorates, where our DFT code's match a calculation with all the electrons."}, "notes": ["Sites are numbered by element in the order of the structure's list, and are given only where an element's atoms differ by 0.05 e or more.", "A Bader charge is not an oxidation state: in a salt it's usually smaller, and in an alloy it also counts how the atoms share the space.", "Our own script averages the atoms' charges, and gives any maximum of the density on a bond between two like atoms of a non-metal or metalloid to those atoms.", "Electrons between the atoms, as in an electride, count as an atom's unless the density has a maximum there.", "The values leave out spin–orbit coupling."], "structure": {"cell": {"a": 7.553, "c": 5.236}, "sites": [["Ni", "1a", 0, 0, 0], ["Ni", "3e", 0.5, 0, 0], ["Ga", "2d", "1/3", "2/3", 0.2453], ["Te", "6i", 0.1711, 0.8289, 0.7555]], "relaxed_in": "r²SCAN+rVV10", "starting_structure": "a calculated one from the Alexandria database"}, "values": {"mean_charges_e": {"Ni": -0.07, "Ga": 0.38, "Te": -0.08}, "charges_of_unlike_sites_e": {"Ni1": 0.08, "Ni2": -0.12}, "mean_basin_volumes_Å3": {"Ni": 13.3, "Ga": 19.5, "Te": 27.8}}, "ground_state": {"method": "r²SCAN+rVV10", "program": "our DFT code", "energy_above_hull_meV_per_atom": 95, "magnetic_order": "none"}, "run_times": {"this_property": ["Our DFT code, r²SCAN+rVV10 single point with Bader charges (12 atoms, 480 k-points): 22 s on 16 vCPUs (Intel Xeon)."]}}